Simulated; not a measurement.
{"material": "amorphous Si₉₃Mg₇ oxynitride with 82% N", "nominal_atomic_percent": {"Mg": 2.96, "N": 47.38, "O": 10.4, "Si": 39.26}, "how_its_cells_were_made": "The learned potential PET-MAD-S 1.6 cooled 6 melts of about 98 atoms (starting temperature 3600 to 4300 K) at 79 to 96 K/ps, with its pressure corrected to DFT's, to 45% of their starting temperature, and then to 300 K in a few ps. VASP, in r²SCAN+rVV10 without spin, then relaxed each glass's atoms and volume at 0 K. Springs kept the hot anions from pairing. So fast a quench leaves more disorder than a real glass has, and the composition may really crystallise or unmix.", "cell": "Number 6 of 6. One cell's values scatter about the glass's.", "atoms_in_the_cell": {"Mg": 3, "N": 46, "O": 10, "Si": 38}, "structure": {"method": "A learned potential's quench, last relaxed in r²SCAN+rVV10 by our DFT code.", "cubic_cell_side_angstrom": 10.346, "positions_angstrom": {"Mg": [[0.27, 1.07, 2.15], [7.48, 1.83, 2.61], [4.72, 0.59, 7.84]], "N": [[7.88, 0.47, 8.81], [1.77, 8.56, 9.38], [2.25, 4.96, 1.2], [9.3, 1.56, 0.72], [0.11, 3.22, 6.18], [5.77, 2.11, 8.48], [3.99, 8.98, 3.77], [4.4, 6.66, 10.27], [2.8, 0.78, 9.87], [5.37, 6.63, 7.65], [4.6, 6.43, 5.03], [3.23, 6.76, 2.6], [4.59, 9.05, 8.9], [1.14, 3.93, 8.79], [7.38, 6.94, 5.76], [1.36, 2.13, 3.75], [9.02, 1.48, 4.06], [2.54, 10.16, 7.48], [2.63, 2.22, 7.33], [3.53, 3.25, 3.24], [0.08, 6.69, 2.66], [8.56, 8.73, 2.41], [6.43, 0.33, 4.12], [3.23, 0.77, 2.31], [7.85, 6.15, 1.39], [3.93, 4.32, 8.67], [2.32, 4.96, 6.39], [3.7, 0.89, 5.1], [0.26, 1.35, 8.53], [5.2, 5.0, 1.91], [0.74, 0.6, 5.74], [6.77, 8.51, 0.28], [3.03, 7.66, 6.99], [7.39, 3.34, 1.23], [9.5, 9.35, 9.9], [7.46, 2.02, 6.28], [1.25, 4.69, 3.81], [6.23, 3.11, 3.92], [8.45, 9.69, 5.88], [1.09, 9.17, 1.79], [6.14, 4.67, 9.72], [8.63, 3.1, 8.75], [5.56, 9.16, 6.29], [1.62, 2.61, 1.16], [3.9, 9.03, 0.93], [9.93, 4.39, 0.71]], "O": [[6.12, 4.46, 6.32], [10.28, 6.95, 0.12], [1.93, 6.98, 4.72], [10.14, 5.93, 5.81], [4.41, 2.63, 0.48], [0.35, 8.53, 6.95], [5.96, 7.54, 2.72], [0.17, 8.82, 4.33], [8.22, 4.45, 4.93], [7.55, 8.27, 8.05]], "Si": [[1.19, 4.05, 0.19], [8.76, 3.12, 0.29], [5.12, 8.23, 0.05], [3.74, 5.8, 1.28], [7.85, 9.18, 9.38], [10.19, 2.98, 7.98], [2.57, 3.92, 7.76], [4.61, 8.16, 7.43], [4.96, 5.66, 8.99], [1.79, 8.61, 7.67], [10.16, 9.5, 5.74], [10.11, 8.39, 2.83], [3.05, 1.68, 3.73], [2.38, 0.9, 6.18], [3.03, 9.4, 2.33], [7.36, 7.79, 1.81], [9.41, 0.7, 9.62], [9.58, 5.99, 1.26], [7.3, 8.6, 6.47], [1.64, 6.27, 3.25], [3.15, 9.46, 9.83], [5.13, 3.27, 9.46], [1.91, 1.14, 8.49], [7.39, 1.96, 8.07], [0.87, 4.64, 5.51], [6.96, 3.41, 5.38], [0.07, 1.95, 4.9], [5.87, 6.04, 6.13], [3.09, 1.75, 0.89], [1.91, 3.6, 2.67], [6.73, 4.85, 1.0], [8.62, 5.89, 5.41], [7.79, 0.75, 5.05], [5.02, 10.04, 4.72], [4.55, 7.38, 3.54], [5.07, 3.82, 3.08], [2.99, 6.45, 5.81], [0.48, 8.48, 0.16]]}}, "density": {"method": "The volume that VASP's r²SCAN+rVV10 gave after the learned potential's quench.", "known_error": "It was 4% from the measured density (root mean square) in 45 oxide glasses and dense films.", "g_per_cm3": 2.92}, "thermal_conductivity": {"method": "Calculated by the harmonic theory of Allen and Feldman, in r²SCAN+rVV10 without spin, by our plane-wave PAW DFT code. That relaxed the cell's atoms again at its volume, to 0.003 eV/Å, and found its force constants by perturbation theory, at 500 eV and Γ. They were interpolated to 4×4×4 wavevectors, with the long-ranged forces of the Born charges. A mode's diffusivity sums its couplings to the others by the heat flux, and we gave that sum's delta function a Gaussian's standard deviation of 1.8 meV, which is four spacings of the lower half of the modes. The modes have Bose–Einstein statistics, and the structure is frozen at every temperature. Anharmonicity, the long free paths of sound waves, any electrons' heat and a film's interfaces are left out.", "known_error": "It usually reads low, and it failed its check on films. For about 55 bulk oxide glasses at room temperature, it gave a median 0.8 of the measured value, and 0.65 to 1.1 for eight in ten. About a quarter of those were measured as diffusivities, which we multiplied by our own heat capacities. For 19 oxide and nitride films the median was 0.8 too, but that range was 0.5 to 1.6, and it predicted the changes between one laboratory's films no better than assuming none. In–Zn and In–Ga–Zn oxides read 0.45 to 0.75, and no oxide of Hf or Zr could be checked. Other temperatures are nearly unchecked, and the cold values can be much lower still, as Si₃N₄'s was at 100 K.", "cautions": ["Some of these results are doubtful; see the notes after them."], "at_300_k_w_per_m_k": 1.3, "along_x_y_and_z_at_300_k_w_per_m_k": [1.38, 1.29, 1.23], "by_temperature_w_per_m_k": {"100 K": 0.476, "150 K": 0.774, "200 K": 1.0, "250 K": 1.17, "300 K": 1.3, "400 K": 1.48, "500 K": 1.58, "600 K": 1.65}, "notes_on_the_results": {"cautions": ["In this cell, halving or doubling the Gaussian changes the value at 100 K by 15%."]}}, "dielectric_response": {"method": "Perturbation theory in r²SCAN+rVV10 by our DFT code, on a shifted 2×2×2 mesh, with the ions' part from the harmonic modes at Γ. One soft mode can dominate that part in a cell.", "known_error": "These weren't themselves checked against measurements. In 356 oxide cells both constants were a median 2% above those of a method in VASP, whose static constant erred by about 25% against measured oxides. That one was 1.6 to 1.8 times too high for five of nine films with much La or Zr, and only 0.4 to 0.6 of the four highest measured constants, those of Nb₂O₅, SrTa₂O₆, LaLuO₃ and a bismuth borate.", "electronic_dielectric_constant": 3.76, "static_dielectric_constant": 8.73, "mean_born_charges_e": {"Mg": 2.18, "N": -2.4, "O": -1.96, "Si": 3.25}}, "run_times": ["r²SCAN+rVV10 relaxation, perturbation theory with a field and Allen–Feldman sums in our DFT code (97 atoms): 339 s on 16 vCPUs (AMD EPYC)."]}